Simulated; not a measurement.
{"material": "amorphous In₈₅Sn₁₀Ga₅ oxide", "family": "amorphous oxide semiconductors", "design": {"base": "In", "second": "Sn", "second_percent": 10, "third": "Ga", "third_percent": 5, "fourth": null, "fourth_percent": 0}, "nominal_atomic_percent": {"Ga": 1.96, "In": 33.33, "O": 60.78, "Sn": 3.92}, "method": "One cell of this glass, which learned potentials quenched from the melt and DFT then relaxed. One cell's values scatter about the glass's. Springs kept the hot anions from pairing. So fast a quench leaves more disorder than a real glass has, and the composition may really crystallise or unmix. VASP then calculated the cells in r²SCAN+rVV10 at one k-point, without spin. A cell counts as relaxed if no force is over 0.15 eV/Å. A learned potential proposes how the ions follow a strain or a field, and directions in which it slides are pinned. That can leave one cell's modulus a fifth too high. The moduli are Voigt's averages, an upper bound. Neighbours are counted within 1.32 times the cation's usual distance to its three nearest anions, and their means are over the cations. The mean bond length averages each kind of bond's median. The formation energy is from the elements' crystals and molecules, whose runs had their own cutoff and k-meshes, with no correction. The electrons' responses are plain r²SCAN's. ε∞ is from our DFT code, by perturbation theory on a 3×3×3 mesh, with the cells as VASP had relaxed them. The ions' part of κ is VASP's, with Born charges from a finite field at one k-point. The spectrum is VASP's, of independent electrons on a 3×3×3 mesh, with the empty bands raised by HSE06's shift. Tauc's line is fitted where α is 30,000 to 200,000 per cm, and no gap is given where it ends well below the cells' lowest transitions. The index is at 633 nm, from our DFT code's ε∞, with that spectrum's dispersion.", "check_against_measurements": {"summary": "Against measurements on dense films and bulk glasses of oxides and oxynitrides, this method's mean error, and its root-mean-square error in a change, were: density 1% low and 5% (45 cases); Young's modulus 18% low and 21% (29 cases); index 1% high and 3% (34 cases); dielectric constant κ 3% low and 37% (76 cases); Tauc gap 13% low and 23% (31 cases, and 1 with no value). Over amorphous materials of all sorts, they were 1% high and 2% for 50 bond lengths, and 1% high and 13% for 53 coordination numbers. No formation energy or thermal conductivity was compared. Those cases had ε∞ from VASP's finite field at one k-point, so the index and κ with our DFT code's ε∞ haven't been compared with measurements.", "properties": {"density": {"bar": "met", "least_change_taken_as_resolved": "12%"}, "Young's modulus": {"bar": "missed, with an error in a change of 21% (23% among films), against a bar of 11% and 64% for predicting no change", "least_change_taken_as_resolved": "26%"}, "refractive index": {"bar": "missed, with an error in a change of 4.1% among films, against a bar of 3.5% and 19% for predicting no change", "least_change_taken_as_resolved": "7%"}, "dielectric constant κ": {"bar": "missed, with an error in a change of 37% (45% among films), against a bar of 15% and 90% for predicting no change", "least_change_taken_as_resolved": "57%"}, "mean bond length": {"bar": "missed, with an error in a change of 2.7% among films, against a bar of 2% and 22% for predicting no change", "least_change_taken_as_resolved": "4%"}, "mean coordination number": {"bar": "missed, with an error in a change of 13% (15% among films), against a bar of 10% and 69% for predicting no change", "least_change_taken_as_resolved": "17%"}}}, "atoms_in_the_cell": {"Ga": 2, "In": 34, "O": 62, "Sn": 4}, "density_g_per_cm3": 6.683, "youngs_modulus_gpa": 98.304, "mean_coordination": 5.575, "mean_bond_length_angstrom": 2.14, "formation_energy_ev_per_atom": -1.764, "static_dielectric_constant": 15.532, "refractive_index": 2.199, "bulk_modulus_gpa": 96.005, "shear_modulus_gpa": 36.974, "electronic_dielectric_constant": 4.476, "hse06_gap_between_levels_at_gamma_ev": 1.948, "failures": [], "structure_from_the_learned_potential": {"cubic_cell_side_angstrom": 11.116, "positions_angstrom": {"Ga": [[6.03, 0.454, 1.879], [5.751, 10.683, 9.688]], "In": [[7.17, 2.664, 7.823], [9.519, 6.81, 4.024], [0.655, 10.222, 4.999], [8.914, 11.109, 7.614], [1.388, 7.096, 9.792], [9.084, 9.467, 2.238], [5.743, 11.004, 6.622], [9.501, 3.666, 5.835], [2.513, 2.451, 6.048], [9.94, 5.177, 8.676], [3.817, 2.481, 9.285], [6.65, 9.056, 4.373], [1.223, 8.983, 1.814], [7.039, 4.616, 10.164], [8.448, 7.937, 9.822], [10.858, 1.12, 2.002], [2.74, 10.387, 8.199], [4.905, 7.369, 9.901], [2.838, 1.054, 0.631], [10.622, 8.401, 7.384], [3.348, 0.24, 3.902], [8.475, 1.422, 10.845], [3.554, 8.324, 5.405], [6.386, 8.353, 1.144], [10.857, 10.111, 10.266], [0.489, 2.203, 8.695], [1.564, 4.108, 0.531], [8.503, 1.039, 4.516], [0.752, 3.735, 3.529], [4.223, 5.294, 7.628], [10.217, 6.349, 0.884], [7.264, 6.365, 6.842], [3.566, 6.986, 1.901], [8.386, 3.684, 2.519]], "O": [[6.956, 0.466, 8.476], [10.945, 3.712, 7.497], [8.907, 7.162, 7.819], [5.639, 7.677, 5.755], [3.038, 3.617, 7.723], [4.169, 2.69, 0.291], [9.345, 9.53, 8.864], [6.645, 1.449, 3.317], [6.444, 8.883, 10.028], [7.754, 3.285, 4.55], [9.488, 2.461, 1.227], [8.331, 3.019, 9.541], [6.928, 3.472, 0.937], [5.981, 6.25, 8.459], [1.475, 2.33, 1.966], [2.07, 1.198, 7.754], [2.374, 9.748, 6.255], [4.793, 9.907, 8.095], [1.566, 1.043, 4.725], [0.313, 5.247, 10.362], [5.764, 1.952, 6.432], [10.567, 5.282, 5.025], [5.708, 5.849, 0.203], [5.335, 4.714, 5.817], [3.916, 0.394, 9.898], [1.156, 10.821, 0.776], [9.576, 10.872, 0.715], [10.635, 7.933, 10.566], [5.553, 4.408, 3.177], [3.261, 6.325, 9.332], [1.245, 9.199, 9.003], [0.462, 5.041, 2.009], [1.879, 7.402, 0.761], [10.175, 0.875, 9.349], [5.826, 7.518, 2.94], [0.404, 6.494, 7.878], [4.193, 0.258, 2.003], [6.57, 0.484, 0.094], [10.533, 10.313, 6.593], [3.927, 2.205, 4.476], [8.908, 5.643, 2.362], [8.811, 1.773, 6.538], [2.123, 9.586, 3.549], [7.592, 6.109, 4.839], [8.349, 8.048, 0.815], [8.628, 8.639, 4.106], [2.928, 6.644, 6.57], [10.087, 10.991, 3.527], [5.578, 3.596, 8.932], [1.797, 2.481, 10.296], [10.639, 7.98, 2.393], [8.712, 5.844, 10.261], [1.851, 4.26, 5.181], [4.814, 10.153, 4.874], [3.561, 6.755, 3.956], [0.248, 7.79, 5.419], [10.112, 2.657, 3.929], [7.564, 10.59, 5.716], [6.91, 10.01, 2.405], [3.273, 4.976, 1.459], [8.23, 4.515, 7.331], [4.404, 8.385, 0.592]], "Sn": [[5.57, 6.114, 4.339], [1.127, 6.0, 6.013], [5.756, 2.951, 4.66], [5.071, 4.175, 1.23]]}}, "structure_relaxed_by_dft": {"cubic_cell_side_angstrom": 11.104, "positions_angstrom": {"Ga": [[6.029, 0.462, 1.872], [5.748, 10.673, 9.686]], "In": [[7.162, 2.666, 7.815], [9.507, 6.804, 4.025], [0.653, 10.206, 4.988], [8.906, 11.1, 7.609], [1.376, 7.074, 9.777], [9.077, 9.457, 2.239], [5.726, 10.979, 6.625], [9.483, 3.667, 5.83], [2.514, 2.454, 6.036], [9.927, 5.148, 8.676], [3.81, 2.472, 9.259], [6.647, 9.048, 4.379], [1.228, 8.955, 1.812], [7.018, 4.633, 10.145], [8.438, 7.933, 9.812], [10.847, 1.115, 2.004], [2.743, 10.36, 8.196], [4.889, 7.396, 9.877], [2.828, 1.053, 0.626], [10.626, 8.398, 7.381], [3.345, 0.244, 3.892], [8.471, 1.441, 10.829], [3.536, 8.318, 5.38], [6.376, 8.347, 1.149], [10.844, 10.108, 10.264], [0.502, 2.202, 8.675], [1.552, 4.101, 0.53], [8.505, 1.027, 4.517], [0.745, 3.724, 3.524], [4.219, 5.296, 7.624], [10.185, 6.339, 0.889], [7.257, 6.376, 6.84], [3.569, 6.957, 1.883], [8.362, 3.677, 2.52]], "O": [[6.943, 0.472, 8.464], [10.946, 3.703, 7.469], [8.901, 7.177, 7.803], [5.624, 7.667, 5.76], [3.024, 3.625, 7.712], [4.178, 2.675, 0.273], [9.329, 9.534, 8.867], [6.665, 1.475, 3.298], [6.447, 8.882, 10.029], [7.744, 3.299, 4.564], [9.486, 2.467, 1.227], [8.334, 3.039, 9.526], [6.924, 3.469, 0.922], [5.985, 6.249, 8.471], [1.48, 2.318, 1.969], [2.106, 1.198, 7.752], [2.361, 9.733, 6.254], [4.791, 9.848, 8.094], [1.557, 1.046, 4.724], [0.308, 5.219, 10.339], [5.747, 1.943, 6.429], [10.555, 5.275, 5.02], [5.671, 5.854, 0.213], [5.326, 4.706, 5.818], [3.916, 0.382, 9.882], [1.157, 10.799, 0.773], [9.558, 10.866, 0.716], [10.626, 7.921, 10.557], [5.549, 4.399, 3.171], [3.258, 6.326, 9.321], [1.231, 9.186, 8.988], [0.446, 5.035, 2.007], [1.88, 7.374, 0.749], [10.174, 0.882, 9.34], [5.838, 7.51, 2.945], [0.399, 6.475, 7.866], [4.19, 0.272, 1.998], [6.575, 0.492, 0.089], [10.513, 10.306, 6.577], [3.93, 2.203, 4.462], [8.876, 5.637, 2.366], [8.798, 1.775, 6.54], [2.135, 9.569, 3.544], [7.587, 6.103, 4.839], [8.345, 8.037, 0.819], [8.622, 8.631, 4.109], [2.929, 6.638, 6.557], [10.09, 10.967, 3.528], [5.566, 3.595, 8.913], [1.796, 2.474, 10.286], [10.629, 7.965, 2.397], [8.698, 5.843, 10.252], [1.86, 4.259, 5.165], [4.806, 10.144, 4.869], [3.561, 6.745, 3.94], [0.262, 7.783, 5.405], [10.096, 2.637, 3.929], [7.554, 10.581, 5.717], [6.906, 10.005, 2.411], [3.258, 4.942, 1.469], [8.222, 4.525, 7.331], [4.388, 8.39, 0.597]], "Sn": [[5.565, 6.105, 4.336], [1.127, 5.992, 6.006], [5.752, 2.952, 4.663], [5.063, 4.157, 1.225]]}}, "run_times": ["r²SCAN response to a field in our DFT code, 4 runs (102 atoms): 28 to 36 s each on one H100."]}